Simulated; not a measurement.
{"formula": "(NH4)2NaAlF6", "space_group": "Fm-3m", "property": "Seebeck coefficient against doping and temperature", "of": {"carriers": "holes"}, "method": {"name": "Boltzmann equation at a constant relaxation time, on HSE06's bands with spin–orbit coupling, as our own script fitted them to its levels and r²SCAN's", "program": "The DFT code and BoltzTraP2 26.3.1", "known_error": "In our only tests with gaps over 1 eV in r²SCAN, on three oxides and TiCoSb, whose gaps reach 2.2 eV, it fell short of all 14 measured coefficients, typically by a third."}, "notes": ["BoltzTraP2 interpolated the bands from 37 k-points that symmetry leaves distinct, and misses further points near the edges by about 1 meV.", "Each mass is that of one parabolic band with as many holes and the same conductivity or Seebeck coefficient.", "While one sign of carrier conducts, the coefficient depends on how the relaxation time changes with energy, and not on its length. The second set of values has scattering in proportion to the density of states, which in doped crystals missed measurements by more, nearly always falling short, and sometimes had the wrong sign.", "Doping only moves the Fermi level in the static crystal's bands, which is crude at 10²¹ per cm³. Phonon drag and polarons are left out, and whether the crystal can be so doped or so heated isn't calculated.", "The remaining notes are on the crystal's structure and ground state.", "The gap in r²SCAN is typically 20 to 30% too narrow, by our tests."], "caution": "Some of these results are doubtful; see the notes after them.", "values": {"net_doping_per_cm3": [1e+18, 1e+19, 1e+20, 1e+21], "seebeck_coefficient_microvolt_per_K": {"300 K": [841, 642, 444, 246], "600 K": [886, 688, 490, 291], "900 K": [910, 712, 513, 314]}, "seebeck_coefficient_with_scattering_by_density_of_states_microvolt_per_K": {"300 K": [805, 607, 409, 216], "600 K": [872, 674, 475, 278], "900 K": [908, 710, 512, 314]}, "conductivity_over_relaxation_time_1e18_per_ohm_m_s": {"300 K": [0.0033, 0.033, 0.33, 3.2], "600 K": [0.0022, 0.022, 0.22, 2.1], "900 K": [0.0016, 0.016, 0.16, 1.6]}, "fermi_level_below_the_valence_band_top_eV": {"300 K": [-0.2, -0.14, -0.08, -0.01], "600 K": [-0.45, -0.33, -0.21, -0.09], "900 K": [-0.71, -0.53, -0.35, -0.17]}, "conductivity_mass_in_electron_masses": {"300 K": [8.5, 8.5, 8.5, 8.8], "600 K": [13, 13, 13, 13], "900 K": [17, 17, 17, 18]}, "seebeck_mass_in_electron_masses": {"300 K": [15, 15, 15, 14], "600 K": [10, 10, 10, 10], "900 K": [8.4, 8.4, 8.4, 8.2]}, "highest_power_factor_over_relaxation_time_1e10_W_per_m_K2_s": {"300 K": 19, "600 K": 18, "900 K": 16}, "doping_at_that_power_factor_per_cm3": {"300 K": 1e+21, "600 K": 1e+21, "900 K": 1e+21}, "seebeck_coefficient_at_that_power_factor_microvolt_per_K": {"300 K": 246, "600 K": 291, "900 K": 314}, "gap_of_these_bands_eV": 9.05}, "structure": {"cell": {"a": 8.364}, "sites": [["Na", "4a", 0, 0, 0], ["Al", "4b", 0.5, 0.5, 0.5], ["N", "8c", 0.25, 0.25, 0.25], ["H", "32f", 0.3204, 0.3204, 0.3204], ["F", "24e", 0.2832, 0, 0]], "relaxed_in": "r²SCAN", "starting_structure": "a measured one from the Crystallography Open Database"}, "ground_state": {"method": "r²SCAN", "program": "dft", "energy_above_hull_meV_per_atom": 0, "magnetic_order": "none"}, "notes_on_the_results": {"notes": ["The holes are so heavy that they may hop rather than move in bands, which the calculation assumes.", "The bands are r²SCAN's, corrected by a fit to HSE06's own levels at 38 k-points. Near the edges the fit misses a point that is left out of it by about 1 meV, on average.", "The bands have a gap of 9.05 eV, against a gap of 7.62 eV in r²SCAN with spin–orbit coupling.", "Within 0.3 eV of their top, the valence bands have maxima at Γ (one valley, shared by 2 bands) and at Γ (one valley, 0.04 eV lower).", "The highest power factor is sought among the dopings of 10¹⁷ to 10²¹ per cm³ that give the coefficient the carriers' own sign, and leave the Fermi level within 0.5 eV of the gap. At 300, 600 and 900 K it is still rising at one of those limits."]}, "run_times": {"this_property": ["r²SCAN+SOC single point with band energies, 3 runs (18 atoms, 4×4×4 k-mesh): from 6 s (bands at 8 k-points) to 9 s (bands at 38 k-points) on 16 vCPUs (AMD EPYC), summing to 22 s.", "r²SCAN+SOC single point with band energies (18 atoms, 4×4×4 k-mesh, bands at 7 k-points): 14 s on 4 vCPUs (AMD EPYC).", "Gaussian-process model of a hybrid's correction to the bands, 3 runs: 1 s each on 4 vCPUs (AMD EPYC), summing to 3 s.", "HSE06+SOC single point with band energies, 2 runs (18 atoms, 4×4×4 k-mesh, light settings): 47 s (bands at 12 k-points) and 51 s (bands at 18 k-points) on 16 vCPUs (AMD EPYC).", "BoltzTraP2, band interpolation and Boltzmann transport (18 atoms, 10 bands, 37 irreducible k-points): 6 s on 4 vCPUs (AMD EPYC).", "BoltzTraP2, band interpolation and search for valleys (18 atoms, 10 bands, 37 irreducible k-points): 3 s on 4 vCPUs (AMD EPYC).", "Together these used 34 vCPU-minutes."]}}